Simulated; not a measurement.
{"formula": "Gd3Ta2N6", "space_group": "I4/mmm", "property": "band gap", "method": {"name": "HSE06, without phonons or spin–orbit coupling", "program": "dft", "known_error": "In our tests HSE06 left no gap in two magnets that are measured to have one of about 1 eV or more."}, "notes": ["The calculation keeps the crystal's symmetry, so it could miss a gap that needs orbitals or charges to order, or atoms to pair.", "The remaining notes are on the crystal's structure and ground state.", "r²SCAN can choose the wrong magnetic order in a metal."], "caution": "The crystal's structure or ground state is in some doubt; see the notes after the results.", "structure": {"cell": {"a": 4.005, "c": 19.204}, "sites": [["Gd", "2a", 0, 0, 0], ["Gd", "4e", 0, 0, 0.1798], ["Ta", "4e", 0, 0, 0.3991], ["N", "4e", 0, 0, 0.2984], ["N", "8g", 0, 0.5, 0.0839]], "relaxed_in": "r²SCAN", "starting_structure": "a calculated one from the Open Quantum Materials Database"}, "values": {"band_gap_eV": 0.0}, "ground_state": {"method": "r²SCAN", "program": "dft", "energy_above_hull_meV_per_atom": 48, "band_gap_eV": 0.0, "band_gap_with_spin_orbit_eV": 0.0, "magnetic_order": "antiferromagnetic", "kind_of_order_is_decided_in_this_method": false}, "notes_on_the_results": {"notes": ["The remaining notes are on the crystal's structure and ground state.", "The magnetic order is undecided, since the lowest states are too close to rank with confidence."]}, "run_times": {"this_property": ["HSE06 single point with band energies (22 atoms, 64 k-points, bands at 7 k-points, spin-polarised): 3.6 min on 16 vCPUs (Intel Xeon).", "HSE06 single point with band energies (22 atoms, 64 k-points, bands at 7 k-points, spin-polarised): 95 s on 32 vCPUs (Intel Xeon).", "PBEsol+U single point, 2 runs (22 atoms, 10 k-points, spin-polarised): 13 to 16 s each on 4 vCPUs (Intel Xeon).", "PBEsol+U search for the lowest filling of the orbitals (22 atoms, 10 k-points, spin-polarised, light settings): 32 s on 4 vCPUs (Intel Xeon).", "Together these used 1.9 vCPU-hours."]}}